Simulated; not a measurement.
{"formula": "EuZnGeS4", "space_group": "Fddd", "property": "relaxed structure and formation energy", "method": {"name": "r²SCAN", "program": "dft", "known_error": "On compounds other than oxides and halides in our tests, it missed measured formation enthalpies by 0.06 eV per atom and volumes by 1.6% on average. Its competing phases and elements may have used any of our builds. Put on one zero, their energies agreed within 0.13 meV per atom in nine of ten, but about one magnetic run in fifty ended in another state."}, "notes": ["The hull is built from a list of measured and predicted phases of these elements, in the same method. Most of those were relaxed by a learned potential and then loosely by DFT, which in a few left the potential's cell as it was.", "The states at the Fermi level are averaged over about 0.1 eV.", "A label such as Eu1 counts that element's sites, in the structure's order.", "Our list of phases has no other structure of this formula, so none was compared.", "r²SCAN can make the volume of a compound of divalent Eu 5% too small.", "r²SCAN can choose the wrong magnetic order in a metal."], "caution": "Some of these results are doubtful; see the notes after them.", "structure": {"origin_choice": 2, "cell": {"a": 12.191, "b": 20.428, "c": 20.531}, "sites": [["Eu", "8a", 0.125, 0.125, 0.125], ["Eu", "8b", 0.125, 0.125, 0.625], ["Eu", "16g", 0.125, 0.125, 0.3695], ["Zn", "32h", 0.0873, 0.2958, 0.2467], ["Ge", "32h", 0.1304, 0.2598, 0.7526], ["S", "32h", 0.0086, -0.0012, 0.9115], ["S", "32h", 0.0053, 0.2505, 0.6684], ["S", "32h", 0.0094, 0.344, 0.4998], ["S", "32h", 0.0176, 0.0795, 0.751]], "relaxed_in": "r²SCAN", "before_relaxation": {"source": "a measured one from the Crystallography Open Database", "space_group": "Fddd", "origin_choice": 2, "cell": {"a": 12.234, "b": 20.398, "c": 20.682}, "sites": [["Eu", "8a", 0.125, 0.125, 0.125], ["Eu", "8b", 0.125, 0.125, 0.625], ["Eu", "16g", 0.125, 0.125, 0.3732], ["Zn", "32h", 0.0862, 0.3041, 0.2498], ["Ge", "32h", 0.1241, 0.2625, 0.7505], ["S", "32h", 0.0007, 0, 0.9167], ["S", "32h", 0.0013, 0.2503, 0.667], ["S", "32h", 0.0044, 0.345, 0.4991], ["S", "32h", 0.0149, 0.0794, 0.7512]]}}, "values": {"formation_energy_eV_per_atom": -1.122, "energy_above_hull_meV_per_atom": 46, "cohesive_energy_eV_per_atom": 3.89, "band_gap_eV": 0.0, "states_at_fermi_level_per_eV_per_atom": 0.43, "unenhanced_sommerfeld_coefficient_mJ_per_K2_per_mol_of_atoms": 1.02, "density_g_per_cm3": 4.35, "volume_Å3_per_atom": 22.83, "magnetic_order": "ferrimagnetic", "kind_of_order_is_decided_in_this_method": false, "net_moment_μB_per_formula_unit": 3.52, "dimensions_of_bonding": 3, "is_polar": false, "nearest_neighbours_Å": {"Ge–S": 2.18, "Zn–S": 2.3, "Eu–S": 3.01}, "neighbours": {"Eu1": "8 S (4 at 3.10 and 4 at 3.11 Å)", "Eu2 and Eu3": "8 S at 3.01 to 3.16 Å", "Zn": "4 S (2 at 2.30, 1 at 2.31 and 1 at 2.44 Å) [ZnS₄, with angles of 96 to 128°]", "Ge": "4 S at 2.18 to 2.33 Å [GeS₄ tetrahedron, angles 93 to 122°]", "S1": "2 Zn at 2.30 and 2.31 Å (76° apart) and 2 Eu at 3.01 and 3.10 Å", "S2": "2 Ge at 2.31 and 2.33 Å (87° apart) and 2 Eu at 3.08 and 3.16 Å", "S3 and S4": "1 Ge at 2.18 to 2.21 Å, 1 Zn at 2.30 to 2.44 Å (Ge–S–Zn 107 to 119°) and 2 Eu at 3.02 to 3.11 Å"}, "shortest_distances_of_other_pairs_Å": {"Zn–Zn": 2.84, "Ge–Ge": 3.21, "Zn–Ge": 3.62, "Eu–Ge": 3.8, "Eu–Zn": 3.87}, "lowest_mixture_of_other_formulas": [{"formula": "EuGeS3", "space_group": "P-1", "share_of_atoms": 0.714, "formation_energy_eV_per_atom": -1.243, "structure_is_from": "the Materials Project"}, {"formula": "ZnS", "space_group": "F-43m", "share_of_atoms": 0.286, "formation_energy_eV_per_atom": -0.982, "structure_is_from": "the Materials Project"}], "energy_above_that_mixture_meV_per_atom": 46}, "measured": ["Measured at 296 K: a = 12.234 Å, b = 20.398 Å and c = 20.682 Å (Chi et al., RSC Advances, 2017; COD 7227463). The relaxed volume is 0.9% smaller. In the measured cell, the relaxed fractional coordinates put every atom within 0.19 Å of its measured place.", "Measured on ZnEuGeS4 (orthorhombic, Fdd2): band gap 2.26 eV (single crystal).", "Measured on ZnEuGeS4 (orthorhombic): density 4.305 g/cm³ (single crystal, calculated from X-ray cell).", "Measured on ZnEuGeS4 (orthorhombic): density 4.305 g/cm³ (single crystal, from X-ray cell).", "Measured: volume 23.04 Å³/atom (296 K, diffraction)."], "notes_on_the_results": {"notes": ["DFT reaches this structure both by itself and after a learned potential has taken the relaxation's first steps. No distortion of lower symmetry was looked for, except any that an order of spins or orbitals brings, so the crystal may be unstable against one.", "Through its 8 S, Eu1 shares edges with 2 Eu and 4 Zn, and corners with 4 Eu, 4 Zn and 4 Ge. Through its 8 S, Eu2 shares edges with 2 Eu and 4 Ge, and corners with 4 Eu, 4 Zn and 4 Ge. Through its 8 S, Eu3 shares edges with 2 Eu, 2 Zn and 2 Ge, and corners with 4 Eu, 4 Zn and 4 Ge. Through its 4 S, Zn shares edges with 2 Eu and 1 Zn, and corners with 4 Eu and 2 Ge. Through its 4 S, Ge shares edges with 2 Eu and 1 Ge, and corners with 4 Eu and 2 Zn.", "The formation energy is relative to distorted bcc Eu (antiferromagnetic in r²SCAN), hcp Zn, diamond Ge and orthorhombic S₈.", "The relaxed crystal is itself among the listed phases, and the Materials Project or the COD lists a sample in its space group.", "The magnetic order is undecided, since the lowest states are too close to rank with confidence.", "Any gap is under 0.05 eV, as the valence and conduction bands touch or nearly do. r²SCAN puts europium's filled 4f states too high, which often closes a gap, and then makes its magnetic order unreliable. In that functional the crystal's electrons nearly fill whole bands, so the real one may well be a semiconductor."]}, "run_times": {"relaxation_and_ground_state": ["The learned potential PET-OMat, first guess at the structure, which DFT may not use (56 atoms): 8 s on 4 vCPUs (Intel Xeon).", "r²SCAN single point, 47 runs (spin-polarised): from 26 s (56 atoms, 3×3×3 k-mesh, light settings) to 22 min (112 atoms, 36 k-points) on 16 vCPUs, summing to 1.9 h.", "r²SCAN relaxation, 2 runs (56 atoms, spin-polarised): 2.2 min (32 k-points, 6 steps) and 3.7 min (16 k-points, 5 steps) on 16 vCPUs.", "r²SCAN single point, with its SCF unconverged, 4 runs (56 atoms, 3×3×3 k-mesh, spin-polarised, light settings): 9.5 to 28 min each on 16 vCPUs, summing to 63 min.", "r²SCAN single point, 5 runs (56 atoms, 3×3×3 k-mesh, spin-polarised, light settings): 17 min to 2.3 h each on 32 vCPUs (AMD EPYC), summing to 3.9 h.", "r²SCAN single point (56 atoms, 3×3×3 k-mesh, spin-polarised, light settings): 25 min on 16 vCPUs (AMD EPYC).", "r²SCAN single point with band energies (56 atoms, 72 k-points, bands at 46 k-points, spin-polarised): 3.5 min on 16 vCPUs (AMD EPYC).", "Together these used 179 vCPU-hours."]}}